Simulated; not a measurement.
{"formula": "GaAlSb2", "space_group": "I-42d", "property": "point defect", "of": {"defect": "Sb on Al's site"}, "method": {"name": "r²SCAN+rVV10 supercell at one k-point, searched from several starting structures in PBEsol, corrected for its size, and set against HSE06's band edges", "program": "VASP 6.6.1, with our DFT code for the band edges and the permittivity, and pydefect 0.10.1 for the correction", "known_error": "This sort of defect wasn't checked systematically, but donors' levels deeper than 0.1 eV were 0.4 eV from measured ones on average, and anion vacancies' 0.6 eV; formation energies were 0.5 eV off for Schottky and Frenkel pairs, nearly all in halides, and a like calculation of neutral oxygen vacancies was 0.8 eV off."}, "notes": ["Charges from +2 to −4 were calculated, in a supercell of 48 atoms whose images lie 11.5 Å apart. There, at one mean-value k-point, away from Γ, VASP relaxed 26 defect structures with PBEsol, and then, with r²SCAN+rVV10, the best at each charge that the defect held. A relaxation stops, often at its first step in the second functional, once it is predicted to gain under 4 meV more in the first or 8 meV in the second, and that gain is counted. One that runs out of steps may have up to 50 meV left. The size correction (after Kumagai and Oba) uses a static permittivity of 13.4 to 13.5 by axis.", "The remaining notes are on the crystal's structure and ground state.", "Without spin–orbit coupling, a narrow gap in r²SCAN+rVV10 of a compound of Sb, Te, Hg or Tl can be too wide as well as too narrow.", "With spin–orbit coupling a gap in r²SCAN+rVV10 is usually too narrow, so it needn't be nearer the real one than the gap without."], "caution": "Some of these results are doubtful; see the notes after them.", "structure": {"cell": {"a": 6.141, "c": 12.228}, "sites": [["Ga", "4a", 0, 0, 0], ["Al", "4b", 0, 0, 0.5], ["Sb", "8d", 0.2476, 0.25, 0.125]], "relaxed_in": "r²SCAN+rVV10", "starting_structure": "a calculated one from the Alexandria database"}, "values": {"host_band_gap_eV": 1.42, "stable_charges": [2, 1, 0, -2], "further_charges_may_be_stable": true, "transition_levels": [{"charges": "+2/+1", "above_valence_band_eV": 0.36, "below_conduction_band_eV": 1.05}, {"charges": "+1/0", "above_valence_band_eV": 0.84, "below_conduction_band_eV": 0.58}, {"charges": "0/-2", "above_valence_band_eV": 1.26, "below_conduction_band_eV": 0.15}], "formation_energy_with_fermi_level_at_valence_band_top_eV": {"+2": 0.52, "+1": 0.88, "0": 1.72, "-1": 3.0, "-2": 4.25, "-3": 6.12, "-4": 7.97}, "formation_energy_with_fermi_level_in_mid_gap_eV": 1.59, "growth_for_these_energies": {"favours_the_defect": "most", "chemical_potentials_from_elements_at_0_K_eV": {"Sb": 0.0, "Al": -0.47}, "in_equilibrium_with": ["elemental Sb", "solid GaSb from the Materials Project"]}, "opposite_growth": {"chemical_potentials_from_elements_at_0_K_eV": {"Sb": -0.41, "Al": -0.06}, "in_equilibrium_with": ["elemental Ga", "solid AlSb from the Materials Project"], "adds_to_formation_energy_eV": 0.83}, "unpaired_electrons": {"+2": 0, "+1": 1, "0": 0, "-2": 0}}, "ground_state": {"method": "r²SCAN+rVV10", "program": "our DFT code", "energy_above_hull_meV_per_atom": 3, "magnetic_order": "none"}, "notes_on_the_results": {"notes": ["Aligned by the mean electrostatic potential, HSE06's valence-band top lies 0.17 eV below r²SCAN+rVV10's, and its conduction-band bottom 0.16 eV above r²SCAN+rVV10's, whose gap is 1.08 eV with the supercell's settings. These values leave out spin–orbit coupling, which narrows the ground state's gap by 0.21 eV. Unless it is said below, a deep level stays put while those edges move, so its depth changes by that edge's shift.", "The level (0/−2) takes more than one electron at once, but there the charge −1 lies 0.02 eV higher, so near that a negative U isn't shown.", "At a charge of +2, it has 4 Sb at 2.84 Å, where Al had 4 Sb at 2.66 Å. At a charge of +1, with one unpaired electron and 78% of the atoms' spin on five Sb, it has 4 Sb at 2.89 Å, where Al had 4 Sb at 2.66 Å. At a charge of 0, it has 3 Sb at 2.81 Å, 1 Al at 3.22 Å and 2 Ga at 3.34 Å, where Al had 4 Sb at 2.66 Å (of which 1 Sb is now 3.89 Å away), and lies 1.6 Å off the site. At a charge of −2, it has 1 Al at 2.82 Å and 3 Sb at 2.88 to 3.12 Å, where Al had 4 Sb at 2.66 Å (of which 1 Sb is now 3.46 Å away), and lies 1.1 Å off the site, and one Sb atom has moved 1.3 Å away from the defect's site.", "These energies put the crystal 3 meV per atom above its competing phases of other formulas, which is within the functional's error, so it is taken as level with them, which narrows the chemical potentials' range or fixes them.", "At a charge of 0 the defect can capture a hole from the valence-band top, which frees 0.84 eV. Its luminescence isn't settled, since with the atoms held the charge of +1 didn't stay on the defect, so these numbers are only for information. The atoms then move, by 17.8 amu^½ Å in mass-weighted distance, and give 0.97 eV to phonons, which is more than that, so it gives off no light. By the forces that set off that motion, the phonons' mean energy is 5 meV, and so the Huang–Rhys factor is 196. The two states' parabolas cross 0.00 eV up, which is the classical barrier to capture without light. Any error in HSE06's gap passes into these energies.", "That near the conduction-band bottom, and at so high a charge, (0/−2) may not lie in the gap at all, given the error of the correction for the cell's size.", "At a charge of −3 and −4, where it isn't stable, the last carriers may be the band's own, which only so small a cell holds near the defect. The size correction reaches 1.5 eV, so the energy at a charge of −4 is less sure. The level (0/−2) lies inside r²SCAN's own conduction band, and would leave the gap if it moved with that edge to HSE06's. Only the nearest neighbours are listed, so longer bonds may be left out."]}, "run_times": {"this_property": ["Our DFT code, r²SCAN single point, 2 runs (8 atoms): 7 s (36 k-points) and 7 s (200 k-points) on 4 vCPUs (AMD EPYC).", "Our DFT code, r²SCAN single point with band energies, 3 runs (8 atoms): from 7 s (75 k-points, bands at 4 k-points) to 10 s (36 k-points, bands at 49 k-points) on 4 vCPUs (AMD EPYC), summing to 25 s.", "Our DFT code, HSE06 single point with band energies (8 atoms, 75 k-points, bands at 5 k-points): 89 s on 16 vCPUs (AMD EPYC).", "Our DFT code, r²SCAN DFPT Γ-point phonons, permittivity and Born charges with their ground state (8 atoms, 5×5×5 k-mesh, 9×9×9 k-mesh for the density and further k-points of its own for the field's response): 80 s on 16 vCPUs (AMD EPYC).", "pydefect, finite-size charge corrections, 29 runs: 2 s each on 4 vCPUs, summing to 58 s.", "Its runs, timed or not, include those on the perfect crystal, and any on an element, but not those behind its hull of competing phases."]}}